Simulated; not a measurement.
{"material": "AlN with B on 8.33% of the cation sites, with the dopants confined to every second basal plane, stress-free", "series": ["AlN with 4 B on cation sites, in a cell of 48 formula units, stress-free: the dopants' arrangement changes", "AlN with 4 X on cation sites, in a cell of 48 formula units, with the dopants confined to every second basal plane, stress-free: the element X changes", "AlN with n B on cation sites, in a cell of 48 formula units, with the dopants confined to every second basal plane, stress-free: the number n changes"], "method": "Plane-wave PAW DFT in our DFT code, with static nuclei, in a neutral periodic cell of 48 formula units, Al44B4N48. Structures were searched with the learned potential PET-MAD, which also proposed the steps, and relaxed on r²SCAN+rVV10's forces at the k-point (¼, ¼, ¼). Values in r²SCAN, PBEsol and LDA are each relaxed again in that functional, on its own lattice, and HSE06's are single points on the r²SCAN+rVV10 structures. Energies, gaps and charges are taken on four k-points that include Γ, after a search for lower electronic states, which also tries spin in the main method, and in the others if the gap is narrow. A gap is between the last filled and the first empty level there, a defect's included. The smooth cutoff is centred at 570 eV, or 510 eV in HSE06. The cell's size and c/a are free, and it keeps its hexagonal shape. Coordinations are Hoppe's effective ones, with their weighted bond lengths. The dopants' and vacancies' sites aren't searched again in the reversed state, so it can differ in energy. Uniform reversal is a climbing elastic band on which the columns of atoms along c are held in step. The atoms are otherwise free. A barrier is its top over the starting state. That top wasn't tested for a second unstable direction, so a lower way may lie beside it. The polarisation is half the charge that a reversal moves along c, by Berry phases. Those phases, and the images' and the reversed state's energies, are at (¼, ¼, ¼). The steepest slope is the field along c at which the band's own path would run downhill throughout. Nothing is relaxed in a field, so it only estimates the intrinsic coercive field. Real films switch by nuclei and moving walls, at lower fields. The free path holds no atoms, and its barrier depends on the cell's size. It was searched with PET-MAD, on which its way between the saddles rests. The other methods have only the saddle that is highest in the main one.", "known_errors": ["The checks against measurements give mean differences, for r²SCAN+rVV10 unless another method is named. Our marks were set beforehand. A value's is in brackets, and changes between compositions or stresses have to be within 50% of their size, with 80% going the right way.", "The polarisation, against the remanent one of AlScN, AlBN, AlYN, AlGdN, GaScN and ZnMgO films: 7% off on 15 values (mark 10%); the changes are 37% off; 6 of 6 go the right way. This met our marks.", "The steepest slope of a uniform reversal's energy against its polarisation, in stress-free cells, against alloy films' coercive fields: 4.0 times as large on 9 values (mark 50%). This missed our marks. In clamped AlScN it's 6 times. Films switch by nuclei and moving walls.", "That slope's relative changes, against those of coercive fields: the changes are 39% off; 12 of 14 go the right way. This met our marks.", "Barriers have no measured values. Other dopants weren't checked, nor the effects of vacancies.", "VASP's r²SCAN+rVV10 differs by 1% on 6 barriers (of 228 meV per formula unit on average).", "In undoped crystals, on 24 barriers (of 409 meV per formula unit on average), the differences from the RPA are 3% for r²SCAN+rVV10, 4% for r²SCAN, 8% for PBEsol, 4% for LDA and 2% for HSE06.", "The free path is searched twice, the second time harder, and the lower sound one is kept. ", "Our DFT code warns that the Berry phases' mesh is coarse, but 2×2×4 k-points changed 7 polarisations by 0.2% at most.", "Another quasi-random arrangement of the dopants changed 12 uniform barriers by 4% on average, and 19 meV per formula unit at most."], "starting_state": {"r²SCAN+rVV10": {"a_A": 3.063, "c_A": 4.904, "c_over_a": 1.601, "mean_u": 0.3813, "least_and_most_buckling_of_a_column_A": [0.51, 0.83], "volume_per_cation_site_A3": 19.92, "by_element": {"Al": {"coordination": 4.0, "bond_A": 1.883, "bader_charge_e": 2.5}, "B": {"coordination": 3.9, "bond_A": 1.657, "bader_charge_e": 2.19}, "N": {"coordination": 3.8, "bond_A": 1.85, "bader_charge_e": -2.47}}}, "gap_eV": {"r²SCAN+rVV10": 4.94, "HSE06": 5.7}}, "uniform_reversal": {"by the layered hexagonal structure": {"motion": "Each buckled layer flattens, and buckles the other way.", "barrier_meV_per_formula_unit": {"r²SCAN+rVV10": 263.9, "r²SCAN": 270.7, "PBEsol": 236.3, "LDA": 238.6, "HSE06": 262.9}, "polarisation_uC_per_cm2": {"r²SCAN+rVV10": 139.2, "r²SCAN": 138.9, "PBEsol": 138.0, "LDA": 140.2}, "steepest_slope_as_a_field_there_and_back_MV_per_cm": {"r²SCAN+rVV10": [33.2, 33.2], "r²SCAN": [33.7, 33.7], "PBEsol": [30.0, 30.0], "LDA": [30.9, 30.9]}, "reversed_state's_energy_meV_per_formula_unit": {"r²SCAN+rVV10": 0.0, "r²SCAN": 0.0, "PBEsol": 0.0, "LDA": 0.0}, "r²SCAN+rVV10": {"anions'_mean_travel_against_the_cations_A": 1.164, "effective_charge_of_an_anion_over_that_travel_e": -2.97, "images": {"charge_switched_uC_per_cm2": [0.0, 3.8, 14.2, 31.1, 57.0, 93.1, 139.0, 184.9, 221.3, 247.2, 264.2, 274.5, 278.3], "energy_meV_per_formula_unit": [0.0, 9.4, 47.3, 116.6, 199.9, 258.2, 264.2, 258.3, 199.9, 116.5, 47.3, 9.5, 0.0], "largest_force_left_eV_per_A": 0.08}}, "top": {"r²SCAN+rVV10": {"a_A": 3.228, "c_A": 4.213, "c_over_a": 1.305, "mean_u": 0.4998, "least_and_most_buckling_of_a_column_A": [0.0, 0.0], "volume_per_cation_site_A3": 19.01, "by_element": {"Al": {"coordination": 4.4, "bond_A": 1.929, "bader_charge_e": 2.52}, "B": {"coordination": 3.2, "bond_A": 1.561, "bader_charge_e": 2.25}, "N": {"coordination": 3.9, "bond_A": 1.853, "bader_charge_e": -2.5}}}, "gap_eV": {"r²SCAN+rVV10": 4.04, "HSE06": 4.78}}}}, "lowest_free_path_found": {"search": "PET-MAD relaxed 10 paths, towards 1 reversed state. The one that was kept, by its r²SCAN+rVV10 top, began as the route by the layered hexagonal structure, taken by single columns. It has 24 high summits in PET-MAD, of which r²SCAN+rVV10 refined 1.", "barrier_meV_per_formula_unit": {"r²SCAN+rVV10": 85.0, "r²SCAN": 81.2, "PBEsol": 84.0, "LDA": 87.7, "HSE06": 82.2}, "r²SCAN+rVV10": {"barrier_eV_per_cell": 4.08, "barrier_over_the_lowest_uniform_one": 0.32, "columns_at_the_top": {"under a fifth of the way": 10, "on their way": 1, "over four fifths of the way": 13}}, "top": {"r²SCAN+rVV10": {"a_A": 3.069, "c_A": 4.987, "c_over_a": 1.625, "mean_u": 0.5174, "least_and_most_buckling_of_a_column_A": [-0.86, 0.73], "volume_per_cation_site_A3": 20.33, "by_element": {"Al": {"coordination": 3.9, "bond_A": 1.877, "bader_charge_e": 2.5}, "B": {"coordination": 3.9, "bond_A": 1.656, "bader_charge_e": 2.19}, "N": {"coordination": 3.8, "bond_A": 1.846, "bader_charge_e": -2.48}}}, "gap_eV": {"r²SCAN+rVV10": 4.52, "HSE06": 5.26}}}, "changes": {"from": "AlN with B on 8.33% of the cation sites, stress-free", "the barrier to uniform reversal by the layered hexagonal structure, in meV per formula unit": {"r²SCAN+rVV10": -7.3, "r²SCAN": -7.4, "PBEsol": -7.4, "LDA": -7.3, "HSE06": -8.3, "methods_agree_on_the_sign": "yes"}, "the barrier on the lowest free path found, in meV per formula unit": {"r²SCAN+rVV10": 0.0, "r²SCAN": 0.0, "PBEsol": 0.5, "LDA": 0.7, "HSE06": 0.3, "methods_agree_on_the_sign": "too close to tell"}, "the polarisation that reverses by the layered hexagonal structure, in μC/cm²": {"r²SCAN+rVV10": 0.3, "r²SCAN": 0.3, "PBEsol": 0.3, "LDA": 0.3, "methods_agree_on_the_sign": "too close to tell"}}, "r²SCAN+rVV10_structure_at_the_top_by_the_layered_hexagonal_structure": {"cell_A": [[9.685, 0.0, 0.0], [0.0, 11.184, 0.0], [0.0, 0.0, 8.425]], "fractional_positions": {"Al": "0.9925 0.0055 0.9704; 0.1606 0.2537 0.9704; 0.9990 0.1691 0.2251; 0.1722 0.4195 0.2192; 0.0097 0.0024 0.4703; 0.1736 0.2478 0.4703; 0.9990 0.1691 0.7157; 0.1722 0.4195 0.7215; 0.9985 0.5018 0.9704; 0.1704 0.7556 0.9704; 0.0019 0.6699 0.2205; 0.1733 0.9196 0.2112; 0.0072 0.5034 0.4704; 0.1765 0.7489 0.4703; 0.0019 0.6699 0.7203; 0.1733 0.9196 0.7295; 0.4983 0.2350 0.9704; 0.3303 0.1573 0.2105; 0.4946 0.4132 0.2157; 0.4886 0.2449 0.4704; 0.3302 0.1574 0.7303; 0.4946 0.4132 0.7250; 0.3354 0.4997 0.9703; 0.5108 0.7517 0.9704; 0.3368 0.6644 0.2149; 0.5045 0.9209 0.1912; 0.4921 0.7533 0.4704; 0.3368 0.6645 0.7258; 0.5045 0.9209 0.7495; 0.8273 0.2447 0.9703; 0.6640 0.1611 0.2273; 0.8328 0.4171 0.2236; 0.6529 0.0004 0.4703; 0.8297 0.2520 0.4704; 0.6640 0.1611 0.7135; 0.8327 0.4172 0.7171; 0.6656 0.4951 0.9704; 0.8292 0.7564 0.9703; 0.6662 0.6667 0.2234; 0.8320 0.9205 0.2329; 0.6572 0.5007 0.4703; 0.8348 0.7512 0.4704; 0.6662 0.6667 0.7174; 0.8320 0.9205 0.7077", "B": "0.2966 0.0172 0.9704; 0.3344 0.9945 0.4704; 0.3338 0.4988 0.4704; 0.6796 0.9931 0.9704", "N": "0.0036 0.0015 0.2256; 0.1689 0.2510 0.2296; 0.9991 0.1716 0.4703; 0.1937 0.4284 0.4703; 0.0036 0.0014 0.7149; 0.1689 0.2509 0.7110; 0.9982 0.1698 0.9702; 0.1623 0.4166 0.9703; 0.0019 0.5011 0.2240; 0.1710 0.7529 0.2252; 0.0034 0.6711 0.4703; 0.1960 0.9288 0.4701; 0.0019 0.5011 0.7165; 0.1710 0.7529 0.7154; 0.0020 0.6716 0.9703; 0.1587 0.9253 0.9703; 0.3375 0.9956 0.1538; 0.4946 0.2444 0.2211; 0.3311 0.1341 0.4703; 0.4703 0.4227 0.4703; 0.3375 0.9956 0.7867; 0.4946 0.2444 0.7195; 0.3180 0.1626 0.9703; 0.5050 0.4041 0.9703; 0.3354 0.5008 0.1969; 0.5002 0.7535 0.2237; 0.3354 0.6403 0.4703; 0.4636 0.9268 0.4703; 0.3354 0.5008 0.7436; 0.5001 0.7535 0.7169; 0.3381 0.6752 0.9703; 0.5586 0.9134 0.9703; 0.6646 0.9978 0.2479; 0.8289 0.2492 0.2176; 0.6614 0.1740 0.4703; 0.8343 0.4191 0.4703; 0.6646 0.9978 0.6925; 0.8289 0.2491 0.7230; 0.6660 0.1370 0.9703; 0.8327 0.4150 0.9703; 0.6624 0.4977 0.2271; 0.8334 0.7527 0.2165; 0.6651 0.6705 0.4703; 0.8408 0.9168 0.4703; 0.6624 0.4977 0.7135; 0.8334 0.7527 0.7240; 0.6694 0.6602 0.9703; 0.8201 0.9321 0.9703"}}, "run_times": ["one route's r²SCAN+rVV10 relaxations and elastic bands in our DFT code, with starts and steps from PET-MAD (96 atoms): 971 s on 8 vCPUs (Intel Xeon).", "a search for paths with PET-MAD, and its r²SCAN+rVV10 saddles in our DFT code, 2 runs (96 atoms): 4,116 to 7,376 s each on 8 vCPUs (AMD EPYC).", "r²SCAN+rVV10 single points in our DFT code, with a search for lower electronic states and Bader charges (96 atoms): 295 s on 8 vCPUs (AMD EPYC).", "the phases, bands and saddle relaxed again in r²SCAN, in our DFT code, with steps from PET-MAD (96 atoms): 465 s on 8 vCPUs (Intel Xeon).", "r²SCAN single points in our DFT code, with a search for lower electronic states (96 atoms): 85 s on 8 vCPUs (AMD EPYC).", "the phases, bands and saddle relaxed again in PBEsol, in our DFT code, with steps from PET-MAD (96 atoms): 396 s on 8 vCPUs (Intel Xeon).", "PBEsol single points in our DFT code, with a search for lower electronic states (96 atoms): 107 s on 8 vCPUs (Intel Xeon).", "the phases, bands and saddle relaxed again in LDA, in our DFT code, with steps from PET-MAD (96 atoms): 399 s on 8 vCPUs (Intel Xeon).", "LDA single points in our DFT code, with a search for lower electronic states (96 atoms): 80 s on 8 vCPUs (Intel Xeon).", "HSE06 single points in our DFT code, with a search for lower electronic states (96 atoms): 1,278 s on 16 vCPUs (Intel Xeon).", "r²SCAN+rVV10 single points in our DFT code, with a search for lower electronic states and Berry phases (96 atoms): 116 s on 8 vCPUs (AMD EPYC).", "r²SCAN single points in our DFT code, with a search for lower electronic states and Berry phases (96 atoms): 186 s on 8 vCPUs (Intel Xeon).", "PBEsol single points in our DFT code, with a search for lower electronic states and Berry phases (96 atoms): 99 s on 8 vCPUs (Intel Xeon).", "LDA single points in our DFT code, with a search for lower electronic states and Berry phases (96 atoms): 54 s on 8 vCPUs (AMD EPYC)."]}